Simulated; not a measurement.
{"formula": "C11H11NO3", "space_group": "P-1", "property": "relaxed structure and formation energy", "method": {"name": "r²SCAN+rVV10", "program": "dft", "known_error": "On molecular and organic crystals with hydrogen in our tests, none with a Hubbard U, it put 14 formation energies 0.1 eV per atom below their measured enthalpies, and made volumes 5% too small, on average. Its competing phases and elements may have used any of our builds. Put on one zero, their energies agreed within 0.13 meV per atom in nine of ten, but about one magnetic run in fifty ended in another state."}, "notes": ["The hull is built from a list of measured and predicted phases of these elements, in the same method. Most of those were relaxed by a learned potential and then loosely by DFT, which in a few left the potential's cell as it was.", "The formation energy leaves out zero-point energy, which matters with so much hydrogen, and in our tests those of compounds rich in N–H bonds lay 0.06 to 0.19 eV per atom below their measured enthalpies.", "The cohesive energy is relative to free atoms, and not to free molecules.", "An organic compound can lie far above the hull and still keep, since its bonds change only over high barriers.", "The groups are judged by their atoms' distances, and leave out bonds to metals.", "A label such as C1 counts that element's sites, in the structure's order.", "The formation energy is relative to graphite, H₂ molecules, O₂ molecules and N₂ molecules.", "Our list of phases has no other structure of this formula, so none was compared.", "In a crystal of molecules, the gap in r²SCAN+rVV10 was typically 35 to 45% narrower than by G₀W₀ in our tests."], "structure": {"cell": {"a": 5.586, "b": 8.877, "c": 10.276, "alpha": 102.25, "beta": 102.64, "gamma": 100.64}, "sites": [["C", "2i", 0.0043, 0.2407, 0.0075], ["C", "2i", 0.055, 0.4384, 0.7429], ["C", "2i", 0.0504, 0.7132, 0.1204], ["C", "2i", 0.0904, 0.1266, 0.2393], ["C", "2i", 0.1016, 0.7978, 0.4564], ["C", "2i", 0.1574, 0.9207, 0.8535], ["C", "2i", 0.1798, 0.6903, 0.3424], ["C", "2i", 0.2411, 0.2881, 0.0987], ["C", "2i", 0.2378, 0.7734, 0.2369], ["C", "2i", 0.2827, 0.2265, 0.2147], ["C", "2i", 0.3874, 0.6188, 0.4086], ["H", "2i", 0.0538, 0.1536, 0.5876], ["H", "2i", 0.044, 0.729, 0.5256], ["H", "2i", 0.1181, 0.0773, 0.3275], ["H", "2i", 0.2628, 0.8962, 0.5172], ["H", "2i", 0.3153, 0.5472, 0.4722], ["H", "2i", 0.3628, 0.9006, 0.0381], ["H", "2i", 0.3928, 0.3661, 0.078], ["H", "2i", 0.3999, 0.8701, 0.2535], ["H", "2i", 0.4529, 0.5451, 0.3315], ["H", "2i", 0.4516, 0.2862, 0.5249], ["H", "2i", 0.4714, 0.2593, 0.2838], ["O", "2i", 0.1329, 0.4126, 0.8708], ["O", "2i", 0.17, 0.5464, 0.7109], ["O", "2i", 0.3422, 0.0119, 0.838], ["N", "2i", 0.1853, 0.8604, 0.9677]], "relaxed_in": "r²SCAN+rVV10", "before_relaxation": {"source": "a measured one from the Crystallography Open Database", "space_group": "P-1", "cell": {"a": 5.725, "b": 9.038, "c": 10.401, "alpha": 101.37, "beta": 102.63, "gamma": 102.83}, "sites": [["C", "2i", 0.0042, 0.2398, 0.0022], ["C", "2i", 0.0523, 0.4333, 0.7368], ["C", "2i", 0.0519, 0.7167, 0.1258], ["C", "2i", 0.0859, 0.1315, 0.2338], ["C", "2i", 0.1217, 0.7994, 0.4609], ["C", "2i", 0.1602, 0.9176, 0.8578], ["C", "2i", 0.1846, 0.6951, 0.3453], ["C", "2i", 0.2376, 0.2891, 0.0913], ["C", "2i", 0.2385, 0.7782, 0.2396], ["C", "2i", 0.2758, 0.2299, 0.2082], ["C", "2i", 0.3872, 0.6236, 0.405], ["H", "2i", 0.026, 0.1514, 0.5782], ["H", "2i", 0.0664, 0.731, 0.5289], ["H", "2i", 0.1018, 0.0805, 0.3191], ["H", "2i", 0.2884, 0.8932, 0.5158], ["H", "2i", 0.3258, 0.5513, 0.4691], ["H", "2i", 0.3546, 0.8965, 0.0365], ["H", "2i", 0.3799, 0.3659, 0.0647], ["H", "2i", 0.4009, 0.8701, 0.2499], ["H", "2i", 0.439, 0.5539, 0.3247], ["H", "2i", 0.4539, 0.2798, 0.5345], ["H", "2i", 0.4616, 0.2637, 0.275], ["O", "2i", 0.1309, 0.4097, 0.8641], ["O", "2i", 0.1668, 0.5396, 0.7039], ["O", "2i", 0.3428, 0.0071, 0.8401], ["N", "2i", 0.1863, 0.8603, 0.9714]]}}, "values": {"formation_energy_eV_per_atom": -0.26, "energy_above_hull_meV_per_atom": 193, "cohesive_energy_eV_per_atom": 5.02, "band_gap_eV": 2.55, "gap_is_direct": false, "least_direct_gap_eV": 2.58, "density_g_per_cm3": 1.45, "volume_Å3_per_atom": 9.06, "magnetic_order": "none", "covalent_groups_of_non_metals_per_formula_unit": {"C11H11NO3": 1}, "dimensions_of_bonding": 0, "is_polar": false, "nearest_neighbours_Å": {"H–N": 1.04, "C–H": 1.08, "C–O": 1.2, "C–C": 1.34, "C–N": 1.36}, "neighbours": {"C1": "1 N at 1.36 Å and 2 C at 1.37 and 1.45 Å", "C2": "2 O at 1.20 and 1.37 Å (121° apart) and 1 C at 1.52 Å", "C3": "2 C at 1.34 and 1.45 Å and 1 O at 1.40 Å", "C4, C8, C9 and C10": "1 H at 1.08 Å and 2 C at 1.34 to 1.49 Å (C–C–C 109 to 121°)", "C5 and C11": "3 H at 1.09 Å and 1 C at 1.52 to 1.54 Å", "C6": "1 O at 1.25 Å, 1 N at 1.38 Å and 1 C at 1.43 Å", "C7": "4 C (1 at 1.49, 2 at 1.52 and 1 at 1.54 Å)", "H1, H2, H3, H4, H5, H7, H8, H9, H10 and H11": "1 C at 1.08 to 1.09 Å", "H6": "1 N at 1.04 Å, facing 1 O at 1.77 Å (N–H···O 174°)", "O1": "2 C at 1.37 and 1.40 Å (107° apart)", "O2 and O3": "1 C at 1.20 to 1.25 Å", "N": "1 H at 1.04 Å and 2 C at 1.36 and 1.38 Å (C–N–C 124°)"}, "lowest_mixture_of_other_formulas": [{"formula": "C", "share_of_atoms": 0.404}, {"formula": "NH3·H2O", "space_group": "Pbca", "share_of_atoms": 0.269, "formation_energy_eV_per_atom": -0.675}, {"formula": "H2O", "space_group": "R-3", "share_of_atoms": 0.231, "formation_energy_eV_per_atom": -1.067, "structure_is_from": "the Materials Project"}, {"formula": "CH4", "space_group": "I-43m", "share_of_atoms": 0.096, "formation_energy_eV_per_atom": -0.258, "structure_is_from": "the Materials Project"}], "energy_above_that_mixture_meV_per_atom": 193}, "measured": ["Measured at an unlisted temperature: a = 5.725 Å, b = 9.038 Å, c = 10.401 Å, α = 101.37°, β = 102.63° and γ = 102.83° (Maverick et al., Acta Crystallographica C, 1993; COD 2001983). The relaxed volume is 4.7% smaller. In the measured cell, the relaxed fractional coordinates put every atom but H within 0.12 Å of its measured place, and every H within 0.17 Å. A measured place of H is often rough, above all where it was found with X-rays, which hardly see H and put it too near the atom that it is bonded to."], "notes_on_the_results": {"notes": ["DFT reaches this structure both by itself and after a learned potential has taken the relaxation's first steps. No distortion of lower symmetry was looked for, except any that an order of spins or orbitals brings, so the crystal may be unstable against one.", "The strongest bonds, judged by their lengths, form separate C₁₁H₁₁O₃N groups, and the shortest contact between those is H–O at 1.77 Å. Between atoms other than H it is O–N at 2.80 Å.", "No moments survive from a start with parallel spins.", "The band gap is indirect, from a point near k = (0.25, 0.29, 0) to the zone-boundary point k = (0.5, 0, 0). The least direct gap lies at the zone-boundary point k = (0.5, 0, 0). Here k is in the reciprocal axes of the conventional cell."]}, "run_times": {"relaxation_and_ground_state": ["The learned potential PET-MAD, first guess at the structure, which DFT may not use (52 atoms): 32 s on 4 vCPUs (AMD EPYC).", "r²SCAN+rVV10 single point, 2 runs (52 atoms, spin-polarised): 9 s (24 k-points) and 11 s (20 k-points) on 16 vCPUs (AMD EPYC).", "r²SCAN+rVV10 relaxation, 5 runs (52 atoms): from 11 s (24 k-points, 2 steps) to 23 s (96 k-points, 2 steps) on 16 vCPUs, summing to 94 s.", "r²SCAN+rVV10 single point with band energies, 2 runs (52 atoms, 24 k-points): 9 s (bands at 30 k-points) and 16 s (bands at 70 k-points) on 16 vCPUs (AMD EPYC).", "Together these used 39 vCPU-minutes."]}}